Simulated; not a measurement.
{"formula": "Y2RhPtSi4", "space_group": "Amm2", "property": "plasma frequency and Fermi velocity", "method": {"name": "r²SCAN", "program": "The DFT code and BoltzTraP2 26.3.1", "known_error": "In our tests on 28 metals, its plasma frequencies missed the measured ones by 13% in the median and were mostly too high, most of all in the magnets Fe and FeSn, at 1.7 and 2.6 times the measured."}, "notes": ["BoltzTraP2 interpolated the bands from 654 irreducible k-points. The sums over the Fermi surface are at 300 K, without spin–orbit coupling. The plasma frequency is Drude's, unscreened. All electrons are taken to have one mean free path λ, which isn't calculated. Correlations that make electrons heavier are left out."], "structure": {"cell": {"a": 4.152, "b": 4.122, "c": 16.703}, "sites": [["Y", "2a", 0, 0, 0], ["Y", "2b", 0.5, 0, 0.2091], ["Rh", "2a", 0, 0, 0.7829], ["Pt", "2b", 0.5, 0, 0.4303], ["Si", "2a", 0, 0, 0.354], ["Si", "2a", 0, 0, 0.6431], ["Si", "2b", 0.5, 0, 0.5711], ["Si", "2b", 0.5, 0, 0.8524]], "relaxed_in": "r²SCAN", "starting_structure": "a calculated one from the Open Quantum Materials Database"}, "values": {"plasma_frequency_eV": 4.94, "rms_fermi_velocity_1e5_m_per_s": 7.02, "resistivity_times_mean_free_path_1e-16_ohm_m2": 14.8, "lowest_plasma_frequency_eV": 3.0, "highest_plasma_frequency_eV": 5.74, "resistivity_times_mean_free_path_along_best_axis_1e-16_ohm_m2": 11.2, "resistivity_times_mean_free_path_along_worst_axis_1e-16_ohm_m2": 38.7}, "ground_state": {"method": "r²SCAN", "program": "dft", "energy_above_hull_meV_per_atom": 26, "magnetic_order": "none"}, "notes_on_the_results": {"notes": ["The plasma frequency is 5.74 eV along b, 5.59 along a and 3.00 along c, with a root mean square of 4.94. On their own k-mesh, these sums have 0.34 states per eV and atom at the Fermi level.", "The resistivity times λ is 11.2 × 10⁻¹⁶ Ω m² along a, 11.4 along b and 38.7 along c, with a harmonic mean of 14.8."]}, "run_times": {"this_property": ["r²SCAN single point with band energies (8 atoms, 320 k-points, bands at 112 k-points): 22 s on 4 vCPUs (AMD EPYC).", "r²SCAN single point with band energies, 4 runs (8 atoms, 320 k-points): from 10 s (bands at 265 k-points) to 17 s (bands at 320 k-points) on 16 vCPUs (AMD EPYC), summing to 59 s.", "BoltzTraP2, band interpolation and Boltzmann transport, 3 runs (8 atoms, 5 bands): from 6 s (112 irreducible k-points) to 8 s (654 irreducible k-points) on 4 vCPUs (AMD EPYC), summing to 21 s.", "Together these used 19 vCPU-minutes."]}}